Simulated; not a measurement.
{"formula": "Ba2MgPd3Sb4", "space_group": "P-4m2", "property": "Mössbauer parameters", "of": {"nucleus": "121Sb"}, "method": {"name": "r²SCAN+rVV10", "program": "dft", "known_error": "In our tests its isomer shifts missed 16 measured ones by 0.5 mm/s on average, and its quadrupole couplings missed 83 measured ones of various elements, three of them Sb's, by 10% in the median."}, "notes": ["The parameters are for atoms at rest. Velocities are for the γ ray of 37.13 keV. The coupling is eQVzz, for the ground level's tabulated quadrupole moment Q of −543 mb (Stone, IAEA, INDC(NDS)-0833, 2021). A site's number counts its element's sites in the structure's order.", "The isomer shift is against InSb, from the density at the nucleus by a straight line that is fitted to the measured shifts of 16 sites. In our tests that line put InSb itself at +0.47 mm/s, and not at zero. How well it ranks similar crystals hasn't been tested.", "Spin–orbit coupling is left out, which can move the gradients at and beside Sb. In our tests it moved some heavy elements' by next to nothing, and Bi's in Bi₂Se₃ by over half."], "values": {"sites": {"Sb1": {"isomer_shift_mm_per_s": -0.66, "quadrupole_coupling_mm_per_s": 10.48, "Vzz_1e21_V_per_m2": -23.9, "asymmetry": 0, "Vzz_axis": "along c"}, "Sb2": {"isomer_shift_mm_per_s": -0.55, "quadrupole_coupling_mm_per_s": 10.59, "Vzz_1e21_V_per_m2": -24.1, "asymmetry": 0, "Vzz_axis": "along c"}, "Sb3": {"isomer_shift_mm_per_s": 1.27, "quadrupole_coupling_mm_per_s": 3.95, "Vzz_1e21_V_per_m2": -9.01, "asymmetry": 0.05, "Vzz_axis": "at right angles to c"}}, "mean_isomer_shift_mm_per_s": 0.33}, "structure": {"cell": {"a": 4.721, "c": 11.235}, "sites": [["Ba", "2g", 0, 0.5, 0.2552], ["Mg", "1a", 0, 0, 0], ["Pd", "1b", 0.5, 0.5, 0], ["Pd", "2g", 0, 0.5, 0.6187], ["Sb", "1c", 0.5, 0.5, 0.5], ["Sb", "1d", 0, 0, 0.5], ["Sb", "2g", 0, 0.5, 0.8613]], "relaxed_in": "r²SCAN+rVV10", "starting_structure": "a calculated one from the Alexandria database"}, "ground_state": {"method": "r²SCAN+rVV10", "program": "dft", "energy_above_hull_meV_per_atom": 15, "magnetic_order": "none"}, "notes_on_the_results": {"notes": ["By Löwdin's projections, Sb1's valence shell holds 1.62 s and 3.34 p electrons, of which the p orbital along the axis of Vzz holds 1.27 electrons, and the two across it 1.03 each on average; Sb2's valence shell holds 1.62 s and 3.36 p electrons, of which the p orbital along the axis of Vzz holds 1.28 electrons, and the two across it 1.04 each on average; Sb3's valence shell holds 1.59 s and 3.99 p electrons, of which the p orbital along the axis of Vzz holds 1.41 electrons, and the two across it 1.29 each on average. These counts move charge from anions to cations, so they compare only between sites with like neighbours, and to about 0.03 electron. In our tests such counts followed large changes of a gradient, but not always those of about 10%. In a few test crystals an s electron was worth about −19 mm/s of shift, and a p electron +1."]}, "run_times": {"this_property": ["r²SCAN+rVV10 single point with electric field gradients, 2 runs (10 atoms): 21 s (768 k-points) and 31 s (1,620 k-points) on 16 vCPUs (AMD EPYC).", "r²SCAN+rVV10 single point (10 atoms, 384 k-points): 54 s on 4 vCPUs (AMD EPYC).", "Together these used 17 vCPU-minutes."]}}